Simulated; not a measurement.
{"formula": "KNa3Au2As2", "space_group": "Pm", "property": "band gap", "method": {"name": "HSE06, without phonons or spin–orbit coupling, but for the values that name the coupling", "program": "dft", "known_error": "In our tests on 27 semiconductors to which it gave under 1 eV, HSE06 missed the measured gap by 0.2 eV on average."}, "notes": ["The change that spin–orbit coupling makes to the gap is from HSE06 made self-consistent with it.", "In our tests on 16 gaps under 4 eV, HSE06 with the coupling was 0.2 eV narrower than measured on average, and it can be 1 eV narrower in an ionic crystal.", "Coordinates of k are in the reciprocal axes of the conventional cell."], "structure": {"cell": {"a": 5.703, "b": 5.851, "c": 6.001, "beta": 103.28}, "sites": [["K", "1a", 0, 0, 0], ["Na", "1a", 0.3561, 0, 0.6517], ["Na", "1b", 0.0693, 0.5, 0.3382], ["Na", "1b", 0.7004, 0.5, 0.6774], ["Au", "2c", 0.5371, 0.2531, 0.1694], ["As", "1a", 0.7951, 0, 0.4618], ["As", "1b", 0.2611, 0.5, 0.8786]], "relaxed_in": "r²SCAN", "starting_structure": "a calculated one from the Open Quantum Materials Database"}, "values": {"band_gap_eV": 0.94, "gap_type": "indirect", "valence_top_at": "zone-boundary point k = (0.5, 0, −0.5)", "conduction_bottom_at": "Γ", "least_direct_gap_eV": 1.14, "least_direct_gap_at": "zone-boundary point k = (0.5, 0, −0.5)", "band_gap_with_spin_orbit_eV": 0.85, "least_direct_gap_with_spin_orbit_eV": 1.05}, "ground_state": {"method": "r²SCAN", "program": "dft", "energy_above_hull_meV_per_atom": 26, "band_gap_eV": 0.72, "band_gap_with_spin_orbit_eV": 0.61, "magnetic_order": "none"}, "run_times": {"this_property": ["HSE06 single point with band energies, 2 runs (8 atoms): 11 s (3×3×3 k-mesh, bands at 1 k-point) and 33 s (90 k-points, bands at 8 k-points) on 16 vCPUs (Intel Xeon).", "HSE06+SOC single point with band energies (8 atoms, 3×3×3 k-mesh, bands at 1 k-point): 72 s on 16 vCPUs (Intel Xeon).", "Together these used 31 vCPU-minutes."]}}